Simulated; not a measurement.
{"formula": "CoVO4", "space_group": "Cmcm", "property": "band gap", "method": {"name": "HSE06, without phonons or spin–orbit coupling, but for the values that name the coupling", "program": "dft", "known_error": "In our tests on eight compounds of Cr, Fe, Co or Ni without moments, HSE06's gap was always wider than the measured one, by 0.5 to 2.3 eV, about as much as it lay above plain r²SCAN's."}, "notes": ["If this gap lies between the filled and the empty d levels of Co, HSE06 may overstate it, since in pyrite it sets such levels over 1 eV farther apart than GW does (Zhang and Jiang, 2021, Front. Chem. 9, 747972).", "Coordinates of k are in the reciprocal axes of the conventional cell."], "caution": "The crystal's structure or ground state is in some doubt; see the notes after the results.", "structure": {"cell": {"a": 5.451, "b": 8.128, "c": 5.763}, "sites": [["Co", "4a", 0, 0, 0], ["V", "4c", 0, 0.3536, 0.25], ["O", "8f", 0, 0.2306, 0.0228], ["O", "8g", 0.2308, 0.9828, 0.25]], "relaxed_in": "r²SCAN+U (U = 2.3 eV on Co and 1 eV on V)", "starting_structure": "a calculated one from the Materials Project"}, "values": {"band_gap_eV": 3.11, "gap_type": "indirect", "valence_top_at": "zone-boundary point k = (0, 1, 0)", "conduction_bottom_at": "Γ", "least_direct_gap_eV": 3.27, "least_direct_gap_at": "Γ", "band_gap_with_spin_orbit_eV": 3.11}, "ground_state": {"method": "r²SCAN+U", "program": "dft", "energy_above_hull_meV_per_atom": 38, "band_gap_eV": 1.89, "magnetic_order": "none"}, "notes_on_the_results": {"notes": ["Spin–orbit coupling doesn't change the gap in r²SCAN on this structure, and so is taken not to change HSE06's.", "The remaining notes are on the crystal's structure and ground state.", "Only estimates put some other structures of this formula higher, so one may still be lower. They rest partly on a stored DFT result in the DFT code's r²SCAN+U+rVV10, shifted by a fit to the scale of the DFT code's r²SCAN+U, and partly on a structure that a learned potential relaxed, and DFT didn't."]}, "run_times": {"this_property": ["HSE06 single point with band energies (12 atoms, 84 k-points, bands at 6 k-points): 14 s on 16 vCPUs (AMD EPYC).", "r²SCAN single point, 2 runs (12 atoms): 6 s (72 k-points) and 10 s (320 k-points) on 4 vCPUs (AMD EPYC).", "r²SCAN single point with band energies, 2 runs (12 atoms, 72 k-points): 6 s (bands at 20 k-points) and 12 s (bands at 92 k-points) on 4 vCPUs (AMD EPYC).", "r²SCAN+SOC single point with band energies (12 atoms, 72 k-points, with a search for the band edges over many further k-points): 7 s on 16 vCPUs (AMD EPYC).", "Together these used 7.9 vCPU-minutes.", "Of these, the runs added for a hybrid functional (methods run: HSE06) used 3.7 vCPU-minutes.", "Of these, the runs added for a study of the band edges with spin–orbit coupling (methods run: r²SCAN, r²SCAN+SOC) used 4.1 vCPU-minutes.", "A calculation may also rest on runs that weren't added for it."]}}